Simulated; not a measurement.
{"formula": "Ca2Rh3Al9", "space_group": "C2/c", "property": "plasma frequency and Fermi velocity", "method": {"name": "r²SCAN", "program": "The DFT code and BoltzTraP2 26.3.1", "known_error": "In our tests on 28 metals, its plasma frequencies missed the measured ones by 13% in the median and were mostly too high, most of all in the magnets Fe and FeSn, at 1.7 and 2.6 times the measured."}, "notes": ["BoltzTraP2 interpolated the bands from 950 irreducible k-points. The sums over the Fermi surface are at 300 K, without spin–orbit coupling. The plasma frequency is Drude's, unscreened. All electrons are taken to have one mean free path λ, which isn't calculated. Correlations that make electrons heavier are left out."], "structure": {"cell": {"a": 13.083, "b": 7.491, "c": 10.576, "beta": 114.24}, "sites": [["Ca", "8f", 0.169, 0.0832, 0.2492], ["Rh", "4c", 0.25, 0.25, 0], ["Rh", "8f", 0.0861, 0.2417, 0.5006], ["Al", "4e", 0, 0.3702, 0.25], ["Al", "8f", 0.0604, 0.0865, 0.9303], ["Al", "8f", 0.0981, 0.4168, 0.0494], ["Al", "8f", 0.1033, 0.3151, 0.7478], ["Al", "8f", 0.2255, 0.4182, 0.4338]], "relaxed_in": "r²SCAN", "starting_structure": "a calculated one from the Alexandria database"}, "values": {"plasma_frequency_eV": 3.26, "rms_fermi_velocity_1e5_m_per_s": 4.21, "resistivity_times_mean_free_path_1e-16_ohm_m2": 21.1, "lowest_plasma_frequency_eV": 2.07, "highest_plasma_frequency_eV": 3.83, "resistivity_times_mean_free_path_along_best_axis_1e-16_ohm_m2": 16.2, "resistivity_times_mean_free_path_along_worst_axis_1e-16_ohm_m2": 46.7}, "ground_state": {"method": "r²SCAN", "program": "dft", "energy_above_hull_meV_per_atom": 12, "magnetic_order": "none"}, "notes_on_the_results": {"notes": ["The plasma frequency is 3.83 eV at 3° from a, 3.59 along b and 2.07 at 3° from the normal to the ab plane, with a root mean square of 3.26. On their own k-mesh, these sums have 0.39 states per eV and atom at the Fermi level.", "The resistivity times λ is 16.2 × 10⁻¹⁶ Ω m² at 3° from a, 17.0 along b and 46.7 at 3° from the normal to the ab plane, with a harmonic mean of 21.1."]}, "run_times": {"this_property": ["r²SCAN single point with band energies, 8 runs (28 atoms, 108 k-points): from 25 s (bands at 352 k-points) to 92 s (bands at 320 k-points) on 16 vCPUs, summing to 7.1 min.", "BoltzTraP2, band interpolation and Boltzmann transport, 4 runs (28 atoms): from 5 s (9 bands, 58 irreducible k-points) to 10 s (10 bands, 950 irreducible k-points) on 4 vCPUs (AMD EPYC), summing to 26 s.", "Together these used 1.9 vCPU-hours."]}}